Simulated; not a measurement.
{"formula": "TmPO4", "space_group": "I4_1/amd", "property": "the electronic and static permittivities, Born charges and optical vibrations at Γ", "method": {"name": "the dielectric response, starting from the crystal as relaxed in r²SCAN", "program": "our DFT code", "run_in": "r²SCAN", "as_run": ["Our DFT code calculated the response to a field and the vibrations at Γ by perturbation theory in r²SCAN, for the relaxed crystal."], "by_quantity": ["birefringence: r²SCAN, of the electrons alone, at long wavelengths; in size", "refractive index: r²SCAN, of the electrons alone, at long wavelengths"], "in_general": "Perturbation theory gives the electronic permittivity and, except in most magnets, the Born charges. Where it can't take the ground state's functional, another stands in. Harmonic vibrations give the ions' part. Against measurements, r²SCAN's electronic permittivity was typically 5% off (HSE06's 2%), at worst 31% high or 66% low, and the top frequency 3%. Across 120 crystals, r²SCAN's static permittivity was typically 4% off below 20, and 21% above. Our DFT code gives the electrons' response and force constants. A repeat uses VASP. Our own scripts take slopes where runs give only forces or Berry phases, impose symmetry and sum rules, find the modes, and apply Gonze and Lee's formulas.", "caveats": ["Our PAW files hold the 4f electrons of Tm in the core, as those of a trivalent ion, so its 4f moments and levels are left out unless a method treats that shell by name."]}, "notes": ["Our DFT code calculated the response to a field and the vibrations at Γ by perturbation theory in r²SCAN, for the relaxed crystal."], "structure": {"origin_choice": 2, "cell": {"a": 6.803, "c": 5.947}, "sites": [["Tm", "4a", 0, 0.75, 0.125], ["P", "4b", 0, 0.25, 0.375], ["O", "16h", 0, 0.0735, 0.2129]], "relaxed_in": "r²SCAN", "starting_structure": "a measured one from the Crystallography Open Database"}, "values": {"electronic_permittivity": 3.11, "static_permittivity": 8.5, "refractive_index": 1.765, "birefringence": 0.093, "lowest_optical_vibration_at_Γ_in_cm⁻¹": 121, "highest_vibration_at_Γ_without_the_longitudinal_shift_in_cm⁻¹": 1069, "highest_vibration_at_Γ_with_the_longitudinal_shift_in_cm⁻¹": 1194}, "notes_on_the_results": {"notes": ["Electronic permittivity ε∞, with the ions held: 3.00 in the plane of a and b and 3.34 along c, with a mean of 3.11. Well below the gap and above the vibrations, the mean gives a refractive index of 1.765, and the birefringence is 0.093, with the higher index for a field along c.", "Born charges in e, as means over directions: Tm +3.89, P +3.72 (principal values +3.40, +3.40 and +4.35), O −1.90 (principal values −2.88, −1.78 and −1.05).", "Static permittivity, with the ions free and the cell held: 8.06 in the plane of a and b and 9.32 along c, with a mean of 8.48. Of the 5.37 that the ions add to the mean, 2.55 comes from the vibration at 204 cm⁻¹ (kinetic energy 48% O, 35% Tm and 17% P), 1.61 from that at 265 cm⁻¹ (55% O, 35% Tm and 10% P) and 0.53 from that at 994 cm⁻¹ (59% O and 41% P). The polar vibrations' mean frequency, weighted by what each adds and taken over inverse squares, is 248 cm⁻¹.", "Optical vibrations at Γ, without the longitudinal shift, run from 121 to 1069 cm⁻¹, and number 33. The lowest one's kinetic energy is 100% O, and the highest one's 61% O and 39% P. With the field that a long polar wave brings, the highest frequency in any direction is 1194 cm⁻¹, and that vibration's kinetic energy is 53% O and 47% P."]}, "run_times": {"this_calculation": ["Our DFT code, r²SCAN DFPT Γ-point phonons, permittivity and Born charges with their ground state (12 atoms, 4×4×4 k-mesh): 41 s on 16 vCPUs (AMD EPYC)."]}}